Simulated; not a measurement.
{"formula": "Ca2ZrO4", "space_group": "Pbam", "property": "doping limits", "method": {"name": "r²SCAN supercells of the charged native defects, at one k-point, corrected for their size, and set against HSE06's band edges", "program": "VASP 6.6.1, with our DFT code for the band edges and the permittivity, and pydefect 0.10.1 for the correction", "known_error": "Where two crystals' limits differed by 0.75 eV or more, the one with the lower value had reached the higher measured carrier density in 26 of 26 p-type pairs, mostly against three oxides, and 36 of 47 n-type ones, and in wide gaps the limits can be too hopeful by 0.7 eV or more."}, "notes": ["The limits are from vacancies of Ca, Zr and O; interstitial Ca, Zr and O; the antisites O on Ca, O on Zr, Ca on O, Zr on O, Zr on Ca and Ca on Zr. Net charges are in brackets, with any spin. With its electrons paired, each is taken at its usual charges, or, if it has none, at growing charges of both signs, up to one that is too great for it, and beyond 4 only as far as its ions' full charges lead. Unpaired electrons are tried where one of those states has a level for them. A listed state needn't be the defect's stable one anywhere in the gap, and at a high charge may include carriers that the host traps beside it. The supercell has 84 atoms, and its images lie 11.4 Å apart. There, at one mean-value k-point, away from Γ, VASP relaxed 86 defect structures with PBEsol, and then, with r²SCAN, each defect's best at each charge that it held. A relaxation stops, often at its first step in the second functional, once it is predicted to gain under 4 meV more in the first or 8 meV in the second, and that gain is counted. One that runs out of steps may have up to 50 meV left. The size correction (after Kumagai and Oba) uses a static permittivity of 13 to 25 by axis.", "A limit is the Fermi level at which the first of these native defects costs nothing, and says nothing of whether a dopant dissolves or is shallow.", "Aligned by the mean electrostatic potential, HSE06's valence-band top lies 0.74 eV below r²SCAN's, and its conduction-band bottom 0.37 eV above r²SCAN's, whose gap is 4.36 eV with the supercell's settings. HSE06 can make a gap this wide too narrow, and both limits too hopeful. In our tests the limits were up to 0.7 eV too hopeful in main-group oxides and nitrides, and the gaps fell shortest in salts, while those of titanates and a tantalate were about right. The chemical potentials are bounded by the crystal's competing phases, calculated in our DFT code with r²SCAN at 0 K, and by O₂ at 1000 K and 1 bar, with free energies from CODATA and the NIST-JANAF tables. Any lower form of its own formula is ignored.", "The remaining notes are on the crystal's structure and ground state.", "The gap in r²SCAN is typically 20 to 30% too narrow, by our tests."], "caution": "Some of these results are doubtful; see the notes after them.", "structure": {"cell": {"a": 5.716, "b": 9.854, "c": 3.289}, "sites": [["Ca", "4g", 0.0667, 0.3197, 0], ["Zr", "2b", 0, 0, 0.5], ["O", "4g", 0.2293, 0.0439, 0], ["O", "4h", 0.1389, 0.8055, 0.5]], "relaxed_in": "r²SCAN", "starting_structure": "a calculated one from the Open Quantum Materials Database"}, "values": {"host_band_gap_eV": 5.46, "p_type_limit_above_valence_band_eV": 1.57, "n_type_limit_below_conduction_band_eV": 0.33, "growth_for_these_limits": "the best for each doping", "are_only_lower_bounds": true}, "ground_state": {"method": "r²SCAN", "program": "our DFT code", "energy_above_hull_meV_per_atom": 0, "magnetic_order": "none"}, "notes_on_the_results": {"notes": ["p-type limit: 1.57 eV, counted from the valence-band top into the gap. With the Fermi level there, Zr on Ca (2+) costs nothing. This is in the growth that favours p-type doping most, with chemical potentials, counted from the elements at 0 K, of −5.34 eV for Ca, −9.38 eV for Zr and −1.10 eV for O, in equilibrium with O₂ gas at 1000 K and 1 bar and solid CaO from the Materials Project.", "In that growth, with the Fermi level at the valence-band top, the formation energies, in the order in which the donors would pin it, are −3.14 eV for Zr on Ca (2+), −1.40 eV for the O vacancy (2+), −1.96 eV for Zr on O (6+), −0.43 eV for Ca on O (4+), −0.37 eV for interstitial Zr (4+), 0.17 eV for Zr on O (5+, spin 1/2), 0.18 eV for interstitial Ca (2+), 2.31 eV for Ca on O (3+, spin 1/2), 3.32 eV for Zr on O (4+), 3.01 eV for interstitial Zr (3+, spin 1/2), 1.63 eV for Zr on Ca (+, spin 1/2), 1.79 eV for the O vacancy (+, spin 1/2), 7.33 eV for Zr on O (3+, spin 1/2), 5.90 eV for Ca on O (2+), 4.31 eV for O on Ca (+, spin 1/2), 4.78 eV for interstitial Ca (+, spin 1/2), 11.34 eV for Zr on O (2+, spin 1), 10.43 eV for Ca on O (+, spin 1/2) and 15.75 eV for Zr on O (+, spin 1/2). Zr on Ca (2+) has 6 O at 2.14 to 2.22 Å, where Ca had 6 O at 2.35 to 2.50 Å.", "n-type limit: 0.33 eV, counted from the conduction-band bottom into the gap. With the Fermi level there, Ca on Zr (2−) costs nothing. This is in the growth that favours n-type doping most, with chemical potentials, counted from the elements at 0 K, of −0.81 eV for Ca, −0.14 eV for Zr and −5.67 eV for O, in equilibrium with solid CaZrO₃ from the Materials Project and solid Zr₂O from OQMD. The limit depends on how stable solid Zr₂O really is, for which only a predicted structure was used.", "In that growth, with the Fermi level at the conduction-band bottom, the formation energies, in the order in which the acceptors would pin it, are −0.66 eV for Ca on Zr (2−), −0.29 eV for the Ca vacancy (2−), 0.25 eV for O on Ca (4−), 0.12 eV for interstitial O (2−), 1.65 eV for the Zr vacancy (4−), 3.92 eV for O on Zr (6−), 3.30 eV for O on Ca (3−, spin 1/2), 5.61 eV for O on Zr (5−, spin 1/2), 7.55 eV for Zr on O (4−), 7.65 eV for O on Zr (4−), 6.21 eV for O on Ca (2−), 3.33 eV for interstitial O (−, spin 1/2), 3.35 eV for Ca on Zr (−, spin 1/2), 6.93 eV for Zr on O (2−), 10.46 eV for O on Zr (3−, spin 1/2), 7.35 eV for Ca on O (2−), 6.23 eV for Zr on O (−, spin 1/2), 6.59 eV for Ca on O (−, spin 1/2), 13.81 eV for O on Zr (2−), 9.91 eV for O on Ca (−, spin 1/2) and 17.28 eV for O on Zr (−, spin 1/2). Where a defect costs more at a greater charge, by these energies it never takes that charge with the Fermi level in the gap. For the Zr vacancy (3−) there is only a rough estimate from PBEsol, by which it would pin the Fermi level later. Ca on Zr (2−) has 6 O at 2.25 to 2.36 Å, where Zr had 6 O at 2.07 to 2.15 Å.", "O on Ca (2+), O on Zr (2+) and O on Zr (+) are left out, since each doesn't hold that charge here, and takes electrons from the valence band or from distant atoms. Ca on O (4−), Ca on O (3−) and Zr on O (3−) are left out, since each doesn't hold that charge here, and gives electrons to the conduction band or to distant atoms. Whether a defect holds a charge was tested only in PBEsol or r²SCAN, so a state that is left out might be held with the Fermi level between r²SCAN's band edge and HSE06's. The n-type limit lies beyond r²SCAN's own band edge, so such a state could pin the Fermi level sooner. A hole or an electron in a wide orbital that is made of a band's own states is taken to move with that band's edge from r²SCAN to HSE06. The formation energies above include that change, which is 0.74 eV for Ca on O (2−) and 0.74 eV for Zr on O (2−).", "A self-trapped electron in the perfect crystal, which isn't counted here, costs nothing with the Fermi level 0.38 eV below the conduction-band bottom, so by this method it pins the Fermi level there first.", "The remaining notes are on the crystal's structure and ground state.", "Learned potentials relaxed some other structures of this formula and put them higher, and DFT didn't calculate them, so one may still be lower."]}, "run_times": {"this_property": ["Our DFT code, r²SCAN single point (14 atoms, 60 k-points): 12 s on 4 vCPUs (Intel Xeon Platinum 8259CL).", "Our DFT code, HSE06 single point with band energies (14 atoms, 30 k-points, bands at 1 k-point): 30 s on 16 vCPUs (AMD EPYC).", "Our DFT code, r²SCAN single point with band energies (14 atoms, 135 k-points, bands at 4 k-points): 13 s on 4 vCPUs (Intel Xeon 6975P-C).", "Our DFT code, r²SCAN DFPT Γ-point phonons, permittivity and Born charges with their ground state (14 atoms, 60 k-points, further k-points of its own for the field's response): 68 s on 4 vCPUs (Intel Xeon 6975P-C).", "pydefect, finite-size charge corrections, 128 runs: 2 to 4 s each on 4 vCPUs, summing to 4.7 min.", "Its runs, timed or not, include those on the perfect crystal, and any on an element, but not those behind its hull of competing phases."]}}